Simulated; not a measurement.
{"material": "amorphous Al₀.₇Ge₀.₃O₁.₆₅ on GaN", "family": "amorphous insulators on GaN and silicon carbide", "design": {"channel": "GaN", "host": "Al", "guest": "Ge", "share": 0.3, "nitrogen": 0}, "what": "one cell of amorphous Al₀.₇Ge₀.₃O₁.₆₅", "formula": "Al32Ge14O76", "method": "Quenched from the melt with the learned potential PET-MAD, which also gave the vibrations, and relaxed with its cell in r²SCAN (our DFT code). The gap with vibrations is from one snapshot, so its difference from the gap at rest is noisy. A gap is at Γ. It passes over one filled level for every 20 anions, and up to as many empty ones that are spread over fewer than ten atoms. Our DFT code is version 0.2.0, and VASP is version 6.6.1, in our patched build r10. PET-MAD gives forces in two ways, as the gradient of its energy and by a quicker direct prediction, which needn't agree with it. This cell was quenched with the gradient, and the glasses in the method's own check against measurements with the direct forces. The optical permittivity is from r²SCAN in VASP.", "check_against_measurements": {"summary": "Barriers for holes were compared with 18 photoemission values from three groups, mostly of simple oxides on GaN. A change of insulator within one group's values was 0.63 eV off, against 1.03 eV for predicting no change, but among the metal oxides alone it was hardly better than predicting no change. Barriers for electrons failed the same check (1.6 eV off, no better than no change), and oxynitrides, the interface's own dipole and the other properties are unchecked.", "properties": {"barrier for holes": {"bar": "missed, with an error in a change of 0.63 eV, where 0.5 was allowed and predicting no change gives 1.03", "least_change_taken_as_resolved": "0.65 eV"}}, "failed": {"barrier for electrons": "an error in a change of 1.63 eV, against a bar of 0.50 and 1.60 for predicting no change"}}, "known_limit": "Against 12 measured cases on GaN and SiC, ten of this method's conduction edges were within about 0.8 eV, as often high as low. MgO's was about 3 eV too low, and that of an oxide of Al and Ti 1.5 eV too high. So a change in the barrier for electrons between insulators was no better than predicting none.", "caveats": ["By our own rule, a cell is partly crystallised if its cations' strongest Bragg peak is over half a perfect crystal's. Glassy ones have 0.15 to 0.4 of it, and some lie between.", "The hybrid's gaps of these glasses can miss those of real films by about 2 eV either way. Silica's is 9.9 eV against a measured 8.9 (Afanas'ev and Stesmans, 2000), and MgO's barriers on GaN are 2.3 eV for holes and 0.1 for electrons, against a measured 1.2 and 2.8 (Supardan and colleagues, 2019)."], "quench_ps": 14.4, "partly_crystallised": false, "density_g_cm3": 3.12, "optical_permittivity_zz": 2.596, "gap_ev": {"r2scan": 3.445, "hse06": 4.609, "dielectric_dependent_pbe0": 6.76, "dielectric_dependent_pbe0_with_vibrations": 6.369}, "cations": {"Al": {"anions_around": 4.406, "median_bond_angstrom": 1.794}, "Ge": {"anions_around": 4.214, "median_bond_angstrom": 1.761}}, "largest_force_left_ev_angstrom": 0.027, "structure_from_learned_potential": {"lattice_angstrom": [[11.858, 0.0, 0.0], [0.0, 11.858, 0.0], [0.0, 0.0, 11.858]], "sites_fractional": [["O", 0.6617, 0.4059, 0.4975], ["O", 0.2862, 0.4859, 0.6938], ["O", 0.5507, 0.2146, 0.6366], ["O", 0.2613, 0.6197, 0.5506], ["O", 0.8271, 0.2689, 0.9161], ["O", 0.6788, 0.0183, 0.2715], ["O", 0.1366, 0.0193, 0.3995], ["Ge", 0.3298, 0.6641, 0.1216], ["O", 0.1707, 0.8399, 0.9376], ["O", 0.9292, 0.265, 0.6821], ["O", 0.5861, 0.5534, 0.1743], ["O", 0.9808, 0.7382, 0.0887], ["O", 0.5554, 0.8131, 0.4156], ["O", 0.3084, 0.8014, 0.4105], ["Al", 0.5507, 0.0981, 0.328], ["O", 0.4946, 0.5534, 0.5951], ["Al", 0.1744, 0.8765, 0.8013], ["Al", 0.3291, 0.4007, 0.0735], ["O", 0.4754, 0.8761, 0.8412], ["Ge", 0.9498, 0.5929, 0.8197], ["O", 0.7397, 0.6687, 0.5133], ["Ge", 0.2607, 0.6638, 0.4036], ["Ge", 0.2549, 0.1302, 0.7135], ["Al", 0.0258, 0.784, 0.6467], ["Al", 0.7193, 0.3328, 0.0043], ["O", 0.8185, 0.6703, 0.8211], ["Al", 0.5954, 0.19, 0.795], ["O", 0.0534, 0.1876, 0.2261], ["O", 0.3387, 0.0918, 0.6031], ["Al", 0.2681, 0.6389, 0.7007], ["Al", 0.6301, 0.5528, 0.5257], ["Al", 0.3593, 0.314, 0.374], ["O", 0.9426, 0.0686, 0.8678], ["O", 0.4224, 0.1824, 0.3938], ["Ge", 0.8141, 0.1145, 0.911], ["Ge", 0.132, 0.31, 0.2143], ["Al", 0.0014, 0.0493, 0.7374], ["O", 0.5868, 0.6664, 0.8622], ["O", 0.6481, 0.9262, 0.6513], ["O", 0.2689, 0.9992, 0.7992], ["Ge", 0.9074, 0.1893, 0.5622], ["O", 0.7671, 0.226, 0.5086], ["Al", 0.8464, 0.7523, 0.1552], ["O", 0.4684, 0.3839, 0.2908], ["Ge", 0.0568, 0.8978, 0.39], ["O", 0.112, 0.1325, 0.6923], ["Al", 0.3472, 0.3904, 0.7892], ["O", 0.6829, 0.3057, 0.1425], ["O", 0.9308, 0.99, 0.3528], ["O", 0.7517, 0.9216, 0.4654], ["Al", 0.4562, 0.7373, 0.8801], ["Al", 0.7955, 0.9365, 0.6055], ["O", 0.591, 0.5899, 0.3854], ["Al", 0.3964, 0.9967, 0.8807], ["Al", 0.0632, 0.6815, 0.224], ["O", 0.0468, 0.9096, 0.7317], ["O", 0.4437, 0.9615, 0.2644], ["O", 0.5022, 0.1466, 0.1868], ["O", 0.3132, 0.2484, 0.7781], ["Al", 0.0325, 0.1102, 0.3462], ["O", 0.8588, 0.8139, 0.6536], ["O", 0.7474, 0.6889, 0.0506], ["Al", 0.0954, 0.7354, 0.9997], ["Al", 0.6924, 0.5497, 0.0809], ["O", 0.3701, 0.5542, 0.3933], ["O", 0.8341, 0.4037, 0.3284], ["O", 0.215, 0.3175, 0.0945], ["O", 0.386, 0.7191, 0.0025], ["Al", 0.7964, 0.9275, 0.313], ["Al", 0.7096, 0.9917, 0.1223], ["O", 0.1716, 0.7496, 0.7123], ["O", 0.7081, 0.8737, 0.8764], ["O", 0.5056, 0.0732, 0.8135], ["O", 0.7125, 0.0912, 0.8006], ["O", 0.3702, 0.3584, 0.5172], ["Ge", 0.9018, 0.4705, 0.2162], ["O", 0.3569, 0.4319, 0.9311], ["O", 0.0645, 0.6344, 0.8923], ["Al", 0.7327, 0.3194, 0.3801], ["O", 0.147, 0.6166, 0.3321], ["Ge", 0.4627, 0.013, 0.1239], ["O", 0.8225, 0.9034, 0.1545], ["O", 0.5462, 0.0451, 0.4731], ["Ge", 0.8002, 0.6737, 0.657], ["O", 0.6249, 0.2358, 0.3329], ["O", 0.3528, 0.5231, 0.1574], ["O", 0.6477, 0.4642, 0.9662], ["Ge", 0.5489, 0.2936, 0.1949], ["O", 0.1817, 0.679, 0.1142], ["Al", 0.4808, 0.543, 0.2751], ["O", 0.4979, 0.4313, 0.7854], ["O", 0.9565, 0.6353, 0.6689], ["Al", 0.7141, 0.7346, 0.9113], ["O", 0.8188, 0.4648, 0.0925], ["Al", 0.6077, 0.9203, 0.505], ["O", 0.6824, 0.5735, 0.677], ["O", 0.7597, 0.1019, 0.0418], ["O", 0.3625, 0.0214, 0.0209], ["O", 0.9206, 0.6168, 0.241], ["O", 0.0415, 0.8117, 0.5063], ["O", 0.5973, 0.2673, 0.9183], ["O", 0.8934, 0.0496, 0.6244], ["O", 0.4668, 0.3419, 0.0765], ["Al", 0.6108, 0.9534, 0.8021], ["Al", 0.6714, 0.7147, 0.3832], ["Al", 0.4507, 0.1449, 0.5332], ["Al", 0.537, 0.5723, 0.7466], ["O", 0.2239, 0.3269, 0.3274], ["Al", 0.5157, 0.3942, 0.9377], ["O", 0.3998, 0.6621, 0.7646], ["O", 0.7683, 0.7728, 0.2941], ["Ge", 0.666, 0.2981, 0.5978], ["O", 0.0396, 0.4263, 0.1974], ["O", 0.9859, 0.2079, 0.447], ["O", 0.7127, 0.3223, 0.7316], ["Ge", 0.3617, 0.5002, 0.5444], ["Al", 0.4278, 0.8289, 0.3289], ["O", 0.9173, 0.4553, 0.8222], ["O", 0.0632, 0.8199, 0.2707], ["Al", 0.8537, 0.3342, 0.7843], ["O", 0.4149, 0.7105, 0.2371], ["O", 0.5799, 0.9484, 0.0672]]}, "structure_after_r2scan": {"lattice_angstrom": [[11.479, -0.297, -0.172], [-0.297, 11.942, -0.18], [-0.172, -0.18, 12.034]], "sites_fractional": [["O", 0.6682, 0.4063, 0.5055], ["O", 0.2724, 0.483, 0.6878], ["O", 0.5518, 0.2066, 0.6288], ["O", 0.2518, 0.6152, 0.5459], ["O", 0.831, 0.2769, 0.9234], ["O", 0.6827, 0.0211, 0.2751], ["O", 0.1526, 0.0283, 0.3943], ["Ge", 0.3347, 0.6516, 0.1185], ["O", 0.1893, 0.8407, 0.9386], ["O", 0.9427, 0.2822, 0.6901], ["O", 0.5869, 0.5553, 0.1789], ["O", 0.9858, 0.7496, 0.0869], ["O", 0.5545, 0.8063, 0.4119], ["O", 0.3083, 0.7955, 0.4083], ["Al", 0.5596, 0.1038, 0.3295], ["O", 0.4879, 0.5522, 0.5951], ["Al", 0.1786, 0.8741, 0.8046], ["Al", 0.318, 0.3865, 0.0659], ["O", 0.4723, 0.8765, 0.8449], ["Ge", 0.9492, 0.6031, 0.8198], ["O", 0.7373, 0.6686, 0.5169], ["Ge", 0.2582, 0.6567, 0.4015], ["Ge", 0.2565, 0.1235, 0.704], ["Al", 0.0255, 0.7895, 0.6457], ["Al", 0.7203, 0.3458, 0.0061], ["O", 0.8248, 0.6872, 0.8232], ["Al", 0.602, 0.1914, 0.7916], ["O", 0.0312, 0.1841, 0.2317], ["O", 0.3331, 0.0771, 0.5943], ["Al", 0.2598, 0.6363, 0.6946], ["Al", 0.6257, 0.5499, 0.528], ["Al", 0.3579, 0.307, 0.3711], ["O", 0.955, 0.0846, 0.8749], ["O", 0.4254, 0.1818, 0.3941], ["Ge", 0.8232, 0.1226, 0.9209], ["Ge", 0.1186, 0.3025, 0.2082], ["Al", 0.0028, 0.0457, 0.7476], ["O", 0.5879, 0.6711, 0.8599], ["O", 0.6443, 0.9266, 0.6496], ["O", 0.2682, 0.0023, 0.7953], ["Ge", 0.9257, 0.1943, 0.5761], ["O", 0.7817, 0.2348, 0.5133], ["Al", 0.8499, 0.7578, 0.1587], ["O", 0.467, 0.3781, 0.2865], ["Ge", 0.0671, 0.9048, 0.3946], ["O", 0.108, 0.127, 0.6839], ["Al", 0.3374, 0.3908, 0.7809], ["O", 0.6816, 0.2988, 0.1353], ["O", 0.9363, 0.99, 0.3644], ["O", 0.7507, 0.9238, 0.4677], ["Al", 0.4548, 0.7375, 0.8807], ["Al", 0.7955, 0.9384, 0.6065], ["O", 0.5878, 0.5812, 0.3883], ["Al", 0.3991, 0.9994, 0.8792], ["Al", 0.0665, 0.6888, 0.2191], ["O", 0.044, 0.9073, 0.7448], ["O", 0.4324, 0.9454, 0.2505], ["O", 0.4979, 0.1414, 0.193], ["O", 0.317, 0.2465, 0.7643], ["Al", 0.0383, 0.1134, 0.3542], ["O", 0.8596, 0.8187, 0.6502], ["O", 0.7458, 0.6954, 0.0502], ["Al", 0.1041, 0.7424, 0.0019], ["Al", 0.6866, 0.5579, 0.08], ["O", 0.3616, 0.5461, 0.3917], ["O", 0.8356, 0.4189, 0.3302], ["O", 0.1972, 0.3031, 0.0875], ["O", 0.3974, 0.7047, 0.0047], ["Al", 0.7964, 0.9265, 0.3189], ["Al", 0.7176, 0.9969, 0.1283], ["O", 0.1715, 0.7516, 0.7098], ["O", 0.7125, 0.88, 0.8757], ["O", 0.5071, 0.0718, 0.8052], ["O", 0.7179, 0.0935, 0.8093], ["O", 0.3607, 0.3556, 0.5122], ["Ge", 0.8994, 0.4741, 0.2132], ["O", 0.3447, 0.4182, 0.9263], ["O", 0.0727, 0.6386, 0.8941], ["Al", 0.7434, 0.3267, 0.3897], ["O", 0.1394, 0.6137, 0.3235], ["Ge", 0.4601, 0.0079, 0.1226], ["O", 0.8242, 0.9051, 0.1648], ["O", 0.5425, 0.0382, 0.4646], ["Ge", 0.7976, 0.679, 0.66], ["O", 0.6347, 0.2402, 0.3322], ["O", 0.3448, 0.511, 0.1507], ["O", 0.6369, 0.4683, 0.969], ["Ge", 0.5463, 0.29, 0.1899], ["O", 0.1866, 0.6835, 0.1149], ["Al", 0.4778, 0.5362, 0.2757], ["O", 0.4912, 0.4342, 0.785], ["O", 0.9541, 0.6403, 0.6703], ["Al", 0.7186, 0.7438, 0.913], ["O", 0.8113, 0.4679, 0.0896], ["Al", 0.603, 0.9177, 0.5031], ["O", 0.6808, 0.5743, 0.6795], ["O", 0.7805, 0.1012, 0.051], ["O", 0.3637, 0.0271, 0.0152], ["O", 0.9197, 0.6215, 0.2291], ["O", 0.0509, 0.8276, 0.5127], ["O", 0.5946, 0.2702, 0.9135], ["O", 0.8913, 0.0571, 0.6354], ["O", 0.4582, 0.331, 0.072], ["Al", 0.6136, 0.9562, 0.801], ["Al", 0.6715, 0.7091, 0.3851], ["Al", 0.4474, 0.1337, 0.5267], ["Al", 0.5334, 0.5731, 0.7469], ["O", 0.2193, 0.3167, 0.319], ["Al", 0.5062, 0.3874, 0.9337], ["O", 0.3949, 0.6598, 0.764], ["O", 0.7702, 0.7712, 0.2984], ["Ge", 0.6714, 0.2947, 0.5969], ["O", 0.0334, 0.4208, 0.1894], ["O", 0.0043, 0.2079, 0.4621], ["O", 0.7141, 0.3112, 0.7344], ["Ge", 0.3496, 0.4955, 0.5406], ["Al", 0.4264, 0.8219, 0.3228], ["O", 0.8998, 0.4695, 0.8276], ["O", 0.0632, 0.8218, 0.2781], ["Al", 0.859, 0.3361, 0.7925], ["O", 0.4163, 0.6961, 0.2403], ["O", 0.5827, 0.9534, 0.0669]]}, "run_times": ["r²SCAN and HSE06 on the channel's crystal in our DFT code (4 atoms): 11 s on 16 vCPUs (Intel Xeon).", "melt and quench of the insulator on the channel with PET-MAD, 10 runs (299 atoms): 1,350 to 2,890 s each on 16 vCPUs (AMD EPYC).", "r²SCAN relaxation of the stack in our DFT code, 10 runs (389 atoms): 254 to 959 s each on 16 vCPUs (AMD EPYC, Intel Xeon).", "melt, quench and vibrations of the glass with PET-MAD, on its energy's gradient, 6 runs (122 atoms): 2,805 to 4,140 s each on 4 vCPUs (AMD EPYC, Intel Xeon).", "r²SCAN relaxation of the glass in our DFT code, 6 runs (122 atoms): 153 to 290 s each on 16 vCPUs (AMD EPYC, Intel Xeon).", "levels of the glass in our DFT code, once with HSE06 and twice with dielectric-dependent PBE0, 6 runs (122 atoms): 245 to 768 s each on 16 vCPUs (AMD EPYC, Intel Xeon)."]}